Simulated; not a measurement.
{"formula": "SrIn2O4", "space_group": "Pnma", "property": "relaxed structure and ground state", "method": {"name": "r²SCAN+D4", "program": "dft", "in_general": "The crystal is relaxed with density functional theory in a plane-wave PAW code, using r²SCAN+D4, with spin. That is r²SCAN, a meta-GGA functional, with the D4 correction for dispersion forces. DFT starts from a learned potential's guess (PET-MAD or PET-OMat) where that lies near the starting structure, and from the starting structure too where the guess goes far. A few collinear magnetic orders are tried wherever a moment survives, and the relaxation keeps the starting symmetry unless such an order lowers it. All this is at 0 K, for perfectly ordered crystals, without zero-point energy, spin–orbit coupling or a Hubbard U. D4 adds an attraction between pairs of atoms, whose strength goes by their elements, their numbers of neighbours and their estimated charges, and a term for triples. For many elements the pairs' strength can change abruptly with the number of neighbours, which put steps of up to 40 meV per atom in the energies of their measured crystals as we scaled the cells. Such steps turned up with Be, Na, Mg, K, Ca, Cr, Mn, Fe, Co, Ni, Rb, Sr, Tc, Ru, Pd, In, Sn, Cs, Ba, Eu, Re, Os, Tl and Pb, though seldom with some of them. Smaller ones, of up to about 7 meV per atom, also turned up with some of the other elements, most often Mo and W."}, "notes": ["The dispersion term of r²SCAN+D4 can change abruptly with an atom's number of neighbours. As we scaled measured crystals' cells, this put steps of up to 14 meV per atom in the energies of some with Sr, and of up to 8 meV per atom in the energies of some with In. We didn't check this crystal or its elements' references for such a step. One could make its cell and energy wrong."], "structure": {"cell": {"a": 9.823, "b": 3.269, "c": 11.506}, "sites": [["Sr", "4c", 0.2443, 0.25, 0.1527], ["In", "4c", 0.0698, 0.25, 0.3888], ["In", "4c", 0.0811, 0.25, 0.8939], ["O", "4c", 0.0806, 0.25, 0.5746], ["O", "4c", 0.2931, 0.25, 0.8332], ["O", "4c", 0.3788, 0.25, 0.5211], ["O", "4c", 0.4777, 0.25, 0.2827]], "relaxed_in": "r²SCAN+D4", "starting_structure": "a measured one from the Crystallography Open Database", "before_relaxation": {"space_group": "Pnma", "cell": {"a": 9.809, "b": 3.265, "c": 11.449}, "sites": [["Sr", "4c", 0.2447, 0.25, 0.1528], ["In", "4c", 0.0708, 0.25, 0.3889], ["In", "4c", 0.0804, 0.25, 0.8936], ["O", "4c", 0.083, 0.25, 0.571], ["O", "4c", 0.296, 0.25, 0.827], ["O", "4c", 0.379, 0.25, 0.519], ["O", "4c", 0.477, 0.25, 0.278]]}}, "values": {"volume_Å3_per_atom": 13.19, "density_g_per_cm3": 6.85, "formation_energy_eV_per_atom": -2.291, "band_gap_eV": 2.64, "least_direct_gap_eV": 2.68, "magnetic_order": "none"}, "measured": ["Measured at an unlisted temperature: a = 9.809 Å, b = 3.265 Å and c = 11.449 Å (Zeitschrift für anorganische und allgemeine Chemie, 1973; COD 2002261). The relaxed volume is 0.8% larger. In the measured cell, the relaxed fractional coordinates put every atom within 0.08 Å of its measured place."], "notes_on_the_results": {"notes": ["Relaxed SrIn₂O₄: space group Pnma, 28 atoms in the primitive cell, 13.19 Å³ per atom, 6.85 g/cm³", "Neighbours: Sr has 8 O at 2.54 to 2.74 Å. In1 and In2 have 6 O at 2.14 to 2.24 Å [InO₆ octahedron, angles 81 to 105°]. O1, O2 and O3 have 3 In at 2.14 to 2.24 Å and 2 Sr at 2.54 to 2.67 Å. O4 has 3 In (2 at 2.15 and 1 at 2.17 Å) and 2 Sr at 2.72 and 2.74 Å. The shortest Sr–In distance is 3.21 Å, Sr–Sr 3.27 Å and In–In 3.27 Å.", "Formation energy: −2.291 eV per atom, from fcc Sr (space group Fm-3m, ferromagnetic in r²SCAN+D4, unlike the real metal; the moments lower it by about 8 meV per atom), fcc In (space group Fm-3m, not its usual form) and O₂ molecules.", "Magnetism: no moments survive from a start with parallel spins.", "Band gap (r²SCAN+D4): 2.64 eV, indirect, from a point near k = (0, 0.19, 0.41) to Γ. The least direct gap is 2.68 eV, at Γ. Here k is in the reciprocal axes of the conventional cell."]}, "run_times": {"this_calculation": ["r²SCAN+D4 single point (28 atoms, 24 k-points, spin-polarised): 22 s on 4 vCPUs (AMD EPYC).", "r²SCAN+D4 single point (28 atoms, 108 k-points): 8 s on 16 vCPUs (AMD EPYC).", "r²SCAN+D4 relaxation (28 atoms, 24 k-points, 5 steps): 20 s on 16 vCPUs (AMD EPYC).", "r²SCAN+D4 single point with band energies, 2 runs (28 atoms, 24 k-points): 8 s (bands at 37 k-points) and 17 s (bands at 71 k-points) on 16 vCPUs (AMD EPYC).", "r²SCAN+D4 single point with band energies (28 atoms, 24 k-points, bands at 10 k-points): 13 s on 4 vCPUs (AMD EPYC).", "Together these used 16 vCPU-minutes."]}}